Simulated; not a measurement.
{"material": "Fm-3m La(100) on P2₁/m HfTe₃(001)", "family": "joints between two conductors", "design": {"substrate": "HfTe3", "film": "La Fm-3m", "fit": 1}, "method": "One abrupt interface between two stoichiometric slabs in vacuum, at 0 K, with the film strained to the substrate. Indices are on the axes of each space group's standard setting. Each crystal was relaxed beforehand in r²SCAN+rVV10 in VASP. The learned potential PET-MAD ranked its faces and endings, and with D3 chose the arrangement, and but for magnetic metals and some other magnets set the film's thinning and inner displacements and each slab's far face, which DFT holds as they are. r²SCAN+rVV10 in our DFT code (PAW, 480 eV, dipole correction) relaxed up to 6 Å on each side of the interface, and the same atoms of each slab alone, for up to three pairs of endings. The values are those of the pair with the highest work of separation less the cost of its two cuts, which is the potential's less what the bare slabs gain in DFT.", "check_against_measurements": {"summary": "The works were compared with published values for 30 pairs. The 6 pairs of solid elements, whose values rest on estimated surface energies, were 0.27 J/m² off (root mean square), but the 24 of a metal on a carbide, nitride or boride, mostly measured as liquid drops and then raised by 28% (the median by which the solid metals' calculated surface energies exceed their liquids' measured surface tensions), were 1.3 J/m² too high on average, and their differences hardly beat predicting none (1.15 against 1.26 J/m²). The work functions of 41 faces, nearly all of elements, were 0.31 eV off, and 0.11 eV too low on average. Works between other compounds, and the distance, are unchecked. About a fifth of the library was added after this comparison: most of its magnets, ordered alloys and semimetals, every crystal of over 24 atoms, and those with Pr, Nd or a noble gas.", "properties": {"work of separation": {"bar": "missed, with an error in a change of 1.18 J/m², against a bar of 0.45 and 1.44 for predicting no change", "least_change_taken_as_resolved": "1.45 J/m²"}, "contact potential": {"bar": "missed, with an error in a change of 0.41 eV, against a bar of 0.30 and 0.82 for predicting no change", "least_change_taken_as_resolved": "0.45 eV"}}}, "warnings": ["Nothing tests how far the two crystals would react in time, or whether this interface could be grown. Other faces, endings or oxygen contents can give very different values."], "caution": "Some of these results are doubtful; see the notes after them.", "substrate": {"formula": "HfTe3", "space_group": "P2_1/m", "lattice_lengths_A": [5.902, 3.93, 10.174], "face": "(001)", "cells_in_the_ending": 1, "outer_planes_before_relaxing": "Te₂, Hf at 1.7 Å, Te at 2.8 Å", "on_the_relaxed_bare_face": "each element's outermost atom lies at a depth of 0.0 Å for Te and 1.7 Å for Hf", "bare_work_function_eV": 4.95}, "film": {"formula": "La", "space_group": "Fm-3m", "lattice_lengths_A": [5.255, 5.255, 5.255], "face": "(100)", "cells_in_the_ending": 1, "outer_planes_before_relaxing": "La, La at 2.6 Å", "note": "The lattice lengths are the unstrained crystal's, and the bare levels the strained film's.", "bare_work_function_eV": 2.81}, "fit": "10 cells of La(100) on 6 of HfTe₃(001), with [021] along [010], in 139.2 Å² and 146 atoms; the film is strained by +0.4% and +0.4% in the plane and −1.0% along its normal", "values": {"work_of_separation_J_per_m2": 1.82, "shortest_distance_across_A": 3.12, "contact_potential_eV": -2.14}, "standard_errors": {}, "definitions": {"work_of_separation_J_per_m2": "The energy to part the interface into two relaxed slabs, with the film still strained.", "shortest_distance_across_A": "The shortest distance between an atom of the substrate and one of the film.", "contact_potential_eV": "The film's work function less the substrate's, on the bare faces that join."}, "search": ["the learned potential PET-MAD, with D3's dispersion, relaxed 32 placings, and has a work of separation of 1.93 J/m² for this one", "HfTe₃ ends, before relaxing and in one cell of its face, in Te₂, Hf at 1.7 Å, Te at 2.8 Å"], "other_endings": [], "bonding": "shortest distance across 3.12 Å (La–Te, the film's atom first); contacts within 1.17 times their covalent radii and 0.7 Å of both atoms' shortest: La–Te 24.4 per nm² at 3.12–3.65 Å, La–Hf 1.4 per nm² at 3.87 Å", "structure": {"cell_A": [[11.791, 0.0, 0.0], [0.0, 11.803, 0.0], [0.0, 0.0, 43.2]], "symbols": "Te Te Hf Te Te Hf Te Te Te Te Hf Te Te Hf Te Te Te Te Hf Te Te Hf Te Te Te Te Hf Te Te Hf Te Te Te Te Hf Te Te Hf Te Te Te Te Hf Te Te Hf Te Te Te Te Hf Te Te Hf Te Te Te Te Hf Te Te Hf Te Te Te Te Hf Te Te Hf Te Te Te Te Hf Te Te Hf Te Te Te Te Hf Te Te Hf Te Te Te Te Hf Te Te Hf Te Te La La La La La La La La La La La La La La La La La La La La La La La La La La La La La La La La La La La La La La La La La La La La La La La La La La", "substrate_atoms": 96, "positions_from_the_learned_potential_A": [[0.99, 0.89, 6.9], [0.98, 3.73, 6.93], [2.95, 2.3, 8.58], [2.95, 5.26, 9.73], [0.98, 2.3, 10.77], [0.98, 5.26, 11.91], [2.95, 3.84, 13.56], [2.95, 0.75, 13.61], [0.98, 2.32, 16.95], [0.98, 5.14, 17.01], [2.95, 3.72, 18.65], [2.98, 0.76, 19.82], [0.97, 3.71, 20.84], [1.05, 0.75, 21.96], [2.9, 5.13, 23.56], [2.99, 2.31, 23.56], [0.99, 6.8, 6.9], [0.98, 9.63, 6.93], [2.95, 8.21, 8.58], [2.95, 11.16, 9.73], [0.98, 8.2, 10.77], [0.98, 11.16, 11.91], [2.95, 9.74, 13.56], [2.95, 6.65, 13.61], [0.98, 8.23, 16.95], [0.98, 11.04, 17.01], [2.95, 9.62, 18.65], [2.91, 6.68, 19.82], [1.01, 9.61, 20.86], [0.95, 6.66, 21.95], [3.08, 11.15, 23.81], [2.82, 8.08, 23.8], [4.92, 0.89, 6.9], [4.91, 3.73, 6.93], [6.88, 2.3, 8.58], [6.88, 5.26, 9.73], [4.91, 2.3, 10.77], [4.91, 5.26, 11.91], [6.88, 3.84, 13.56], [6.88, 0.75, 13.61], [4.91, 2.32, 16.95], [4.91, 5.14, 17.01], [6.88, 3.72, 18.65], [6.92, 0.76, 19.83], [4.93, 3.73, 20.84], [4.95, 0.79, 21.95], [6.87, 5.23, 23.66], [7.04, 2.28, 23.58], [4.92, 6.8, 6.9], [4.91, 9.63, 6.93], [6.88, 8.21, 8.58], [6.88, 11.16, 9.73], [4.91, 8.2, 10.77], [4.91, 11.16, 11.91], [6.88, 9.74, 13.56], [6.88, 6.65, 13.61], [4.91, 8.23, 16.95], [4.91, 11.04, 17.01], [6.88, 9.62, 18.65], [6.83, 6.69, 19.82], [4.88, 9.62, 20.86], [4.85, 6.69, 21.96], [6.89, 11.14, 23.66], [6.7, 8.2, 23.68], [8.85, 0.89, 6.9], [8.84, 3.73, 6.93], [10.81, 2.3, 8.58], [10.81, 5.26, 9.73], [8.84, 2.3, 10.77], [8.84, 5.26, 11.91], [10.81, 3.84, 13.56], [10.81, 0.75, 13.61], [8.84, 2.32, 16.95], [8.84, 5.14, 17.01], [10.81, 3.72, 18.65], [10.86, 0.75, 19.82], [8.84, 3.72, 20.82], [8.93, 0.71, 21.94], [10.66, 5.15, 23.56], [10.82, 2.21, 23.66], [8.85, 6.8, 6.9], [8.84, 9.63, 6.93], [10.81, 8.21, 8.58], [10.81, 11.16, 9.73], [8.84, 8.2, 10.77], [8.84, 11.16, 11.91], [10.81, 9.74, 13.56], [10.81, 6.65, 13.61], [8.84, 8.23, 16.95], [8.84, 11.04, 17.01], [10.81, 9.62, 18.65], [10.77, 6.68, 19.83], [8.84, 9.62, 20.87], [8.76, 6.74, 21.94], [10.99, 11.04, 23.68], [10.79, 8.1, 23.68], [4.14, 6.09, 36.3], [2.96, 3.73, 33.96], [4.13, 6.1, 31.27], [2.96, 3.72, 28.53], [4.78, 6.32, 25.89], [5.31, 2.55, 36.3], [4.14, 0.19, 33.96], [5.31, 2.56, 31.27], [4.15, 0.41, 28.73], [5.06, 1.35, 25.85], [6.49, 10.81, 36.3], [5.32, 8.45, 33.96], [6.49, 10.82, 31.27], [5.64, 7.93, 28.89], [6.44, 9.85, 26.61], [0.6, 4.91, 36.3], [11.21, 2.55, 33.96], [0.59, 4.92, 31.27], [11.34, 3.23, 28.72], [0.82, 6.1, 25.86], [1.78, 1.37, 36.3], [0.6, 10.81, 33.96], [1.77, 1.38, 31.27], [0.29, 11.33, 28.88], [1.11, 1.12, 25.89], [2.96, 9.63, 36.3], [1.78, 7.27, 33.96], [2.95, 9.64, 31.27], [1.8, 7.13, 28.7], [2.91, 9.6, 26.7], [8.85, 3.73, 36.3], [7.67, 1.37, 33.96], [8.85, 3.74, 31.27], [7.92, 1.34, 28.74], [8.84, 3.74, 25.93], [10.03, 0.19, 36.3], [8.85, 9.63, 33.96], [10.03, 0.2, 31.27], [8.84, 9.61, 29.19], [9.01, 0.37, 25.92], [11.21, 8.45, 36.3], [10.03, 6.09, 33.96], [11.21, 8.46, 31.27], [9.79, 6.1, 28.75], [11.22, 9.42, 26.62], [7.67, 7.27, 36.3], [6.5, 4.91, 33.96], [7.67, 7.28, 31.27], [6.33, 4.2, 28.71], [8.65, 7.11, 25.96]], "relaxed_positions_A": [[0.99, 0.89, 6.9], [0.98, 3.73, 6.93], [2.95, 2.3, 8.58], [2.95, 5.26, 9.73], [0.98, 2.3, 10.77], [0.98, 5.26, 11.91], [2.95, 3.84, 13.56], [2.95, 0.75, 13.61], [0.98, 2.32, 16.95], [0.98, 5.14, 17.01], [2.95, 3.72, 18.65], [2.98, 0.76, 19.8], [0.96, 3.71, 20.83], [1.05, 0.77, 21.95], [2.9, 5.12, 23.54], [2.99, 2.32, 23.54], [0.99, 6.8, 6.9], [0.98, 9.63, 6.93], [2.95, 8.21, 8.58], [2.95, 11.16, 9.73], [0.98, 8.2, 10.77], [0.98, 11.16, 11.91], [2.95, 9.74, 13.56], [2.95, 6.65, 13.61], [0.98, 8.23, 16.95], [0.98, 11.04, 17.01], [2.95, 9.62, 18.65], [2.91, 6.68, 19.8], [1.01, 9.61, 20.84], [0.96, 6.63, 21.93], [3.08, 11.19, 23.81], [2.81, 8.05, 23.81], [4.92, 0.89, 6.9], [4.91, 3.73, 6.93], [6.88, 2.3, 8.58], [6.88, 5.26, 9.73], [4.91, 2.3, 10.77], [4.91, 5.26, 11.91], [6.88, 3.84, 13.56], [6.88, 0.75, 13.61], [4.91, 2.32, 16.95], [4.91, 5.14, 17.01], [6.88, 3.72, 18.65], [6.92, 0.77, 19.82], [4.93, 3.73, 20.83], [4.93, 0.82, 21.93], [6.9, 5.24, 23.67], [7.08, 2.29, 23.58], [4.92, 6.8, 6.9], [4.91, 9.63, 6.93], [6.88, 8.21, 8.58], [6.88, 11.16, 9.73], [4.91, 8.2, 10.77], [4.91, 11.16, 11.91], [6.88, 9.74, 13.56], [6.88, 6.65, 13.61], [4.91, 8.23, 16.95], [4.91, 11.04, 17.01], [6.88, 9.62, 18.65], [6.83, 6.68, 19.81], [4.89, 9.63, 20.84], [4.84, 6.67, 21.95], [6.86, 11.16, 23.64], [6.67, 8.2, 23.66], [8.85, 0.89, 6.9], [8.84, 3.73, 6.93], [10.81, 2.3, 8.58], [10.81, 5.26, 9.73], [8.84, 2.3, 10.77], [8.84, 5.26, 11.91], [10.81, 3.84, 13.56], [10.81, 0.75, 13.61], [8.84, 2.32, 16.95], [8.84, 5.14, 17.01], [10.81, 3.72, 18.65], [10.86, 0.76, 19.81], [8.84, 3.71, 20.8], [8.92, 0.7, 21.93], [10.61, 5.15, 23.57], [10.79, 2.2, 23.66], [8.85, 6.8, 6.9], [8.84, 9.63, 6.93], [10.81, 8.21, 8.58], [10.81, 11.16, 9.73], [8.84, 8.2, 10.77], [8.84, 11.16, 11.91], [10.81, 9.74, 13.56], [10.81, 6.65, 13.61], [8.84, 8.23, 16.95], [8.84, 11.04, 17.01], [10.81, 9.62, 18.65], [10.77, 6.67, 19.82], [8.84, 9.62, 20.85], [8.76, 6.74, 21.93], [11.02, 11.05, 23.66], [10.82, 8.08, 23.64], [4.14, 6.07, 36.49], [2.96, 3.72, 34.15], [4.13, 6.08, 31.45], [2.95, 3.72, 28.41], [4.8, 6.35, 25.81], [5.32, 2.53, 36.49], [4.14, 0.18, 34.15], [5.31, 2.54, 31.45], [4.13, 0.32, 28.86], [5.07, 1.39, 25.79], [6.49, 10.79, 36.49], [5.32, 8.44, 34.15], [6.49, 10.8, 31.45], [5.65, 8.12, 28.98], [6.35, 9.88, 26.56], [0.6, 4.89, 36.49], [11.21, 2.54, 34.15], [0.6, 4.9, 31.45], [11.26, 2.97, 28.76], [0.82, 6.04, 25.79], [1.78, 1.35, 36.49], [0.6, 10.8, 34.15], [1.77, 1.36, 31.45], [0.26, 11.12, 28.98], [1.09, 1.09, 25.8], [2.96, 9.61, 36.49], [1.78, 7.26, 34.15], [2.95, 9.62, 31.45], [1.8, 7.13, 28.86], [2.95, 9.62, 26.65], [8.85, 3.71, 36.49], [7.68, 1.36, 34.15], [8.85, 3.72, 31.45], [7.88, 1.23, 28.77], [8.85, 3.74, 26.06], [10.03, 0.17, 36.49], [8.85, 9.62, 34.15], [10.03, 0.18, 31.45], [8.84, 9.63, 29.12], [9.04, 0.32, 25.88], [11.21, 8.43, 36.49], [10.03, 6.08, 34.15], [11.21, 8.44, 31.45], [9.83, 6.22, 28.78], [11.33, 9.37, 26.56], [7.67, 7.25, 36.49], [6.5, 4.9, 34.15], [7.67, 7.26, 31.45], [6.43, 4.48, 28.76], [8.64, 7.14, 25.9]], "largest_force_eV_per_A": 0.052}, "notes_on_the_results": {"warnings": ["The joined cell has rearranged, moving an atom of La in La by 1.3 Å, and another search could end elsewhere.", "In the joined cell, through much of the slab of La, some distances between neighbours have changed by about 0.4 Å beyond any strain, so it may no longer have the structure that is named."]}, "run_times": ["structure search with the learned potential PET-MAD and D3 (146 atoms): 170 s on 16 vCPUs (Intel Xeon).", "r²SCAN+rVV10 relaxation of a slab in our DFT code, 3 runs (50 to 146 atoms): 156 to 2,069 s each on 16 vCPUs (AMD EPYC).", "r²SCAN+rVV10 single point of a slab in our DFT code (146 atoms): 895 s on 60 vCPUs (Intel Xeon).", "r²SCAN+rVV10 single point of a slab in our DFT code, 2 runs (50 to 96 atoms): 146 to 184 s each on 16 vCPUs (AMD EPYC)."]}